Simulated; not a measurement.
{"formula": "AgNO3", "space_group": "R3m", "property": "orbital make-up of the electronic states", "method": {"name": "r²SCAN, with Löwdin's projections of the states", "program": "our DFT code", "known_error": "In our tests on 61 crystals, our DFT code and VASP agreed within 0.05 eV on a centre and 1 point on a share nine times in ten, but another choice of orbitals often changes a share by 10 to 60% of itself, and typically moves a centre by 0.1 eV, or by 0.3 for an early metal's d and 0.7 for a metal's p."}, "notes": ["Our DFT code projects the states on free atoms' orbitals, made orthogonal by Löwdin's method, and our own script averages over energy, so counts and shares are approximate.", "A shell's centre is the mean energy of the middle 80% of its filled states, over all its element's atoms, and its marks are the means around their 10% and 90% points. Its count includes its share of the bonds, so a formally empty shell has one too.", "What a shell has below the lowest energy that is counted, as in the 2s bands of N, O and F, is left out, so its count can be short.", "Energies are from the valence-band top, and states are counted down to −12 eV. A shell may have gaps between its marks, so its centre is a mean and needn't be a level. Weight in a distant band can pull a mark far out, and the centre too.", "The shares of the highest filled and the lowest empty state are means over any states that are degenerate with them. Those within 0.3 eV can differ, since a flatter band nearby can outweigh that state.", "The rest of the states lies in shells that aren't named, such as most elements' outer s, or in no orbital, as between the atoms. Most metals' empty p shells aren't projected on, so their neighbours' counts and shares take in part of that weight.", "The remaining notes are on the crystal's structure and ground state.", "A real form can lie above another if it is made at high pressure or temperature. DFT can also misrank two forms, as r²SCAN puts rutile above anatase, and hcp Co above bcc.", "r²SCAN puts Cu's and Ag's filled d levels too high, so such a compound's gap is typically 0.8 to 1.5 eV too narrow, and can close."], "values": {"filled_shells": {"Ag 4d": {"electrons_per_atom": 9.9, "centre_eV": -1.29, "lower_mark_eV": -2.7, "upper_mark_eV": -0.5}, "N 2p": {"electrons_per_atom": 1.8, "centre_eV": -8.54, "lower_mark_eV": -9.0, "upper_mark_eV": -7.8}, "O 2p": {"electrons_per_atom": 4.5, "centre_eV": -4.07, "lower_mark_eV": -9.0, "upper_mark_eV": -0.7}}, "shares_within_0.3_eV_of_the_valence_band_top_percent": {"O 2p": 53, "Ag 4d": 47}, "shares_within_0.3_eV_of_the_conduction_band_bottom_percent": {"O 2p": 39, "N 2p": 33, "Ag 4d": 1, "the rest": 27}, "shares_of_the_highest_filled_state_percent": {"O 2p": 54, "Ag 4d": 46}, "shares_of_the_lowest_empty_state_percent": {"O 2p": 39, "N 2p": 34, "the rest": 27}}, "structure": {"cell": {"a": 5.087, "c": 8.172}, "sites": [["Ag", "3a", 0, 0, 0], ["N", "3a", 0, 0, 0.4203], ["O", "9b", 0.1423, 0.8577, 0.4179]], "relaxed_in": "r²SCAN", "starting_structure": "a calculated one from the Materials Project"}, "ground_state": {"method": "r²SCAN", "program": "our DFT code", "energy_above_hull_meV_per_atom": 24, "magnetic_order": "none"}, "notes_on_the_results": {"notes": ["The remaining notes are on the crystal's structure and ground state.", "The crystal lies 24 meV per atom above another structure of this formula, one from the Materials Project in space group Pbca."]}, "run_times": {"this_property": ["Our DFT code, r²SCAN single point with density of states (5 atoms, 7×7×7 k-mesh, 14×14×14 k-mesh for the density of states): 17 s on 4 vCPUs (AMD EPYC)."]}}